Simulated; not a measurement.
{"formula": "Ta2Ni3S8", "space_group": "Pbam", "property": "point defect", "of": {"defect": "S vacancy", "site": ["S", "4h", 0.0788, 0.3604, 0.5]}, "method": {"name": "r²SCAN supercell at one k-point, searched from several starting structures in PBEsol, corrected for its size, and set against HSE06's band edges", "program": "VASP 6.6.1, with our DFT code for the band edges and the permittivity, and pydefect 0.10.1 for the correction", "known_error": "Seven anion vacancies' levels were 0.6 eV from measured ones on average; formation energies were 0.5 eV off for Schottky and Frenkel pairs, nearly all in halides, and a like calculation of neutral oxygen vacancies was 0.8 eV off."}, "caution": "Some of these results are doubtful; see the notes after them.", "values": {"host_band_gap_eV": 1.09, "stable_charges": [1, 0], "further_charges_may_be_stable": true, "transition_levels": [{"charges": "+1/0", "above_valence_band_eV": 0.64, "below_conduction_band_eV": 0.45}], "formation_energy_with_fermi_level_at_valence_band_top_eV": {"+1": 0.77, "0": 1.4, "-1": 2.67, "-2": 4.12}, "formation_energy_with_fermi_level_in_mid_gap_eV": 1.31, "growth_for_these_energies": {"favours_the_defect": "most", "chemical_potentials_from_elements_at_0_K_eV": {"S": -0.8}, "in_equilibrium_with": ["solid Ta₂NiS₅ from the Materials Project", "solid Ni₃S₂ from the Materials Project"]}, "opposite_growth": {"chemical_potentials_from_elements_at_0_K_eV": {"S": -0.03}, "in_equilibrium_with": ["solid NiS₂ from the Materials Project", "solid TaS₃"], "adds_to_formation_energy_eV": 0.77}, "unpaired_electrons": {"+1": 1, "0": null}, "capture_of_a_carrier": {"charge_before": 0, "captures": "hole", "zero_phonon_line_eV": 0.64, "relaxation_energy_eV": 0.11, "mean_phonon_energy_meV": 25, "huang_rhys_factor": 4.5, "classical_barrier_to_nonradiative_capture_eV": 0.62, "emission_peak_if_radiative_eV": 0.53, "emission_width_at_300_K_eV": 0.19}}, "structure": {"cell": {"a": 10.36, "b": 14.264, "c": 3.327}, "sites": [["Ni", "2a", 0, 0, 0], ["Ni", "4g", 0.1484, 0.2681, 0], ["Ta", "4h", 0.1888, 0.8742, 0.5], ["S", "4g", 0.015, 0.8455, 0], ["S", "4g", 0.2122, -0.0002, 0], ["S", "4h", 0.0788, 0.3604, 0.5], ["S", "4h", 0.2321, 0.7086, 0.5]], "relaxed_in": "r²SCAN", "starting_structure": "a measured one from the Crystallography Open Database"}, "ground_state": {"method": "r²SCAN", "program": "our DFT code", "energy_above_hull_meV_per_atom": 0, "magnetic_order": "none"}, "notes_on_the_results": {"notes": ["Charges from +2 to −2 were calculated, in a supercell of 78 atoms whose images lie 10.0 Å apart. There, at one mean-value k-point, away from Γ, VASP relaxed twelve defect structures with PBEsol, and then, with r²SCAN, the best at each charge that the defect held. A relaxation stops, often at its first step in the second functional, once it is predicted to gain under 4 meV more in the first or 8 meV in the second, and that gain is counted. One that runs out of steps may have up to 50 meV left. The size correction (after Kumagai and Oba) uses a static permittivity of 12.1 to 17.7 by axis. Of three sites it is on the one that is lowest at a charge of +2, by 0.14 and 1.18 eV in PBEsol. Its other charges were started only there, and on another site its levels may differ. Of the four sites that S has, only three were calculated.", "Aligned by the mean electrostatic potential, HSE06's valence-band top lies 0.41 eV below r²SCAN's, and its conduction-band bottom 0.04 eV below r²SCAN's, whose gap is 0.72 eV with the supercell's settings. These values leave out spin–orbit coupling, which hardly changes the ground state's gap. Unless it is said below, a deep level stays put while those edges move, so its depth changes by that edge's shift.", "No negative state was found to be stable in the gap (though the crossing (0/−1) lies only 0.18 eV inside the conduction band). It isn't clear whether one of its orbitals shifts with a band edge from r²SCAN to HSE06, which leaves its level (+2/+1) unsettled.", "At a charge of +2, its 2 nearest Ni (at first 2.24 Å away) move about 0.15 Å outwards, and its nearest Ta (at first 2.42 Å away) moves about 0.15 Å outwards. At a charge of +1, with one unpaired electron and 66% of the atoms' spin on two Ni, its 2 nearest Ni (at first 2.24 Å away) move about 0.15 Å outwards, and its nearest Ta (at first 2.42 Å away) moves about 0.15 Å outwards. At a charge of 0, its 2 nearest Ni (at first 2.24 Å away) move about 0.1 Å outwards, and its nearest Ta (at first 2.42 Å away) moves about 0.1 Å outwards.", "At a charge of 0 the defect can capture a hole from the valence-band top, which frees 0.64 eV. The atoms then move, by 1.9 amu^½ Å in mass-weighted distance, and give 0.11 eV to phonons, so the emission peaks at 0.53 eV. By the forces that set off that motion, the phonons' mean energy is 25 meV, and so the Huang–Rhys factor is 4.5. That makes the band 0.12 eV wide at half its height in the cold, and 0.19 eV at 300 K. The two states' parabolas cross 0.62 eV up, which is the classical barrier to capture without light. Any error in HSE06's gap passes into these energies. Stiff modes rule the phonons' mean energy, so the Huang–Rhys factor is a lower bound. In our tests in GaN, this method's emission peaks were 0.15 to 0.9 eV too low.", "The spin isn't settled, since with two unpaired electrons the charge of 0 lies only about 0.04 eV higher than with none. This method has missed carriers that trap themselves on low-spin Co in its oxides, so it may miss one on Ni here, and a level near a band edge may in truth be deeper.", "The energy at a charge of +2 turns on whether one of its orbitals shifts with a band edge from r²SCAN to HSE06, so neither that nor its levels are settled. Whether a charge more positive than +1 is stable isn't known, since that turns on an energy that this method can't give.", "These numbers aren't settled, and are only for information. With the Fermi level at the valence-band top, the formation energy came out at 0.56 eV at a charge of +2. Counted from the valence-band top, the runs put the level (+2/+1) at 0.20 eV.", "At a charge of −2, where it isn't stable, the last carriers may be the band's own, which only so small a cell holds near the defect. Each charge's spin was chosen at a k-point that splits degenerate levels, and in PBEsol unless another came close there, so a higher one may be the true one.", "The remaining notes are on the crystal's structure and ground state.", "At its size, the gap in r²SCAN is typically 20 to 40% too narrow, by our tests, and can be under half the real one."]}, "run_times": {"this_property": ["Our DFT code, HSE06 single point with band energies (26 atoms, 32 k-points, bands at 6 k-points): 5.5 min on 32 vCPUs (AMD EPYC).", "Our DFT code, HSE06 single point (26 atoms, 32 k-points): 3.2 min on 32 vCPUs (AMD EPYC).", "Our DFT code, r²SCAN single point with band energies (26 atoms, 40 k-points, bands at 4 k-points): 34 s on 4 vCPUs (AMD EPYC).", "Our DFT code, r²SCAN DFPT Γ-point phonons, permittivity and Born charges with their ground state (26 atoms, 60 k-points, 144-point k-mesh for the density and further k-points of its own for the field's response): 17 s on one H100 GPU.", "pydefect, finite-size charge corrections, 15 runs: 2 to 4 s each on 4 vCPUs (AMD EPYC), summing to 45 s.", "Its runs, timed or not, include those on the perfect crystal, and any on an element, but not those behind its hull of competing phases."]}}